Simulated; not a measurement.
{"material": "Al0.75Sc0.25N with Y on 16.7% of the cation sites, as a (0001) film at 0% biaxial strain", "series": ["Wurtzites with 8 Y on cation sites, in a cell of 48 formula units, as a film at 0% strain: the host changes", "Al0.75Sc0.25N with 8 X on cation sites, in a cell of 48 formula units, as a film at 0% strain: the element X changes", "Al0.75Sc0.25N with n Y on cation sites, in a cell of 48 formula units, as a film at 0% strain: the number n changes", "Al0.75Sc0.25N with 8 Y on cation sites, in a cell of 48 formula units, as a film: the strain changes"], "method": "Plane-wave PAW DFT in our DFT code, with static nuclei, in a neutral periodic cell of 48 formula units, Al28Sc12Y8N48. Structures were searched with the learned potential PET-MAD, which also proposed the steps, and relaxed on r²SCAN+rVV10's forces at the k-point (¼, ¼, ¼). Values in r²SCAN, PBEsol and LDA are each relaxed again in that functional, on its own lattice, and HSE06's are single points on the r²SCAN+rVV10 structures. Energies, gaps and charges are taken on four k-points that include Γ, after a search for lower electronic states, which also tries spin in the main method, and in the others if the gap is narrow. A gap is between the last filled and the first empty level there, a defect's included. The smooth cutoff is centred at 570 eV, or 510 eV in HSE06. The film is a bulk cell with no surfaces, whose plane is held at this strain from the same composition's stress-free wurtzite phase (positive is tensile). Its height is free. The cations are in one fixed quasi-random arrangement. Coordinations are Hoppe's effective ones, with their weighted bond lengths. The dopants' and vacancies' sites aren't searched again in the reversed state, so it can differ in energy. Uniform reversal is a climbing elastic band on which the columns of atoms along c are held in step. The atoms are otherwise free. A barrier is its top over the starting state. That top wasn't tested for a second unstable direction, so a lower way may lie beside it. The polarisation is half the charge that a reversal moves along c, by Berry phases. Those phases, and the images' and the reversed state's energies, are at (¼, ¼, ¼). The steepest slope is the field along c at which the band's own path would run downhill throughout. Nothing is relaxed in a field, so it only estimates the intrinsic coercive field. Real films switch by nuclei and moving walls, at lower fields. The free path holds no atoms, and its barrier depends on the cell's size. It was searched with PET-MAD, on which its way between the saddles rests. The other methods have only the saddle that is highest in the main one.", "known_errors": ["The checks against measurements give mean differences, for r²SCAN+rVV10 unless another method is named. Our marks were set beforehand. A value's is in brackets, and changes between compositions or stresses have to be within 50% of their size, with 80% going the right way.", "The polarisation, against the remanent one of AlScN, AlBN, AlYN, AlGdN, GaScN and ZnMgO films: 7% off on 15 values (mark 10%); the changes are 37% off; 6 of 6 go the right way. This met our marks.", "The steepest slope of a uniform reversal's energy against its polarisation, in stress-free cells, against alloy films' coercive fields: 4.0 times as large on 9 values (mark 50%). This missed our marks. In clamped AlScN it's 6 times. Films switch by nuclei and moving walls.", "That slope's relative changes, against those of coercive fields: the changes are 39% off; 12 of 14 go the right way. This met our marks.", "Barriers have no measured values. Other dopants weren't checked, nor the effects of vacancies.", "VASP's r²SCAN+rVV10 differs by 1% on 6 barriers (of 228 meV per formula unit on average).", "In undoped crystals, on 24 barriers (of 409 meV per formula unit on average), the differences from the RPA are 3% for r²SCAN+rVV10, 4% for r²SCAN, 8% for PBEsol, 4% for LDA and 2% for HSE06.", "The free path is searched twice, the second time harder, and the lower sound one is kept. ", "Our DFT code warns that the Berry phases' mesh is coarse, but 2×2×4 k-points changed 7 polarisations by 0.2% at most.", "Another quasi-random arrangement of the dopants changed 12 uniform barriers by 4% on average, and 19 meV per formula unit at most."], "starting_state": {"r²SCAN+rVV10": {"a_A": 3.352, "c_A": 5.059, "c_over_a": 1.509, "mean_u": 0.4, "least_and_most_buckling_of_a_column_A": [0.27, 0.67], "volume_per_cation_site_A3": 24.61, "by_element": {"Al": {"coordination": 3.9, "bond_A": 1.917, "bader_charge_e": 2.48}, "Y": {"coordination": 4.1, "bond_A": 2.218, "bader_charge_e": 1.97}, "Sc": {"coordination": 4.0, "bond_A": 2.096, "bader_charge_e": 1.88}, "N": {"coordination": 3.6, "bond_A": 1.972, "bader_charge_e": -2.25}}, "mean_stress_in_the_plane_GPa": 0.0}, "gap_eV": {"r²SCAN+rVV10": 3.34, "HSE06": 4.17}}, "uniform_reversal": {"by the layered hexagonal structure": {"motion": "Each buckled layer flattens, and buckles the other way.", "barrier_meV_per_formula_unit": {"r²SCAN+rVV10": 236.9, "r²SCAN": 246.4, "PBEsol": 191.7, "LDA": 187.8, "HSE06": 232.6}, "polarisation_uC_per_cm2": {"r²SCAN+rVV10": 100.0, "r²SCAN": 100.8, "PBEsol": 97.6, "LDA": 97.6}, "steepest_slope_as_a_field_there_and_back_MV_per_cm": {"r²SCAN+rVV10": [22.2, 23.0], "r²SCAN": [22.7, 23.6], "PBEsol": [18.7, 19.3], "LDA": [18.7, 19.5]}, "reversed_state's_energy_meV_per_formula_unit": {"r²SCAN+rVV10": -1.9, "r²SCAN": -2.1, "PBEsol": -1.5, "LDA": -1.1}, "r²SCAN+rVV10": {"anions'_mean_travel_against_the_cations_A": 1.016, "effective_charge_of_an_anion_over_that_travel_e": -3.02, "images": {"charge_switched_uC_per_cm2": [0.0, 5.0, 14.1, 29.1, 50.0, 74.5, 100.8, 127.3, 151.7, 172.0, 186.4, 195.0, 200.0], "energy_meV_per_formula_unit": [0.0, 7.5, 34.2, 84.2, 151.4, 211.8, 236.3, 211.0, 149.0, 81.3, 31.6, 5.4, -1.9], "largest_force_left_eV_per_A": 0.03}}, "top": {"r²SCAN+rVV10": {"a_A": 3.352, "c_A": 4.658, "c_over_a": 1.39, "mean_u": 0.501, "least_and_most_buckling_of_a_column_A": [-0.03, 0.02], "volume_per_cation_site_A3": 22.66, "by_element": {"Al": {"coordination": 3.4, "bond_A": 1.87, "bader_charge_e": 2.5}, "Y": {"coordination": 4.4, "bond_A": 2.19, "bader_charge_e": 1.94}, "Sc": {"coordination": 4.3, "bond_A": 2.065, "bader_charge_e": 1.86}, "N": {"coordination": 3.4, "bond_A": 1.936, "bader_charge_e": -2.25}}, "mean_stress_in_the_plane_GPa": -19.6}, "gap_eV": {"r²SCAN+rVV10": 1.68, "HSE06": 2.37}}}}, "lowest_free_path_found": {"search": "PET-MAD relaxed 10 paths, towards 1 reversed state. The one that was kept, by its r²SCAN+rVV10 top, began as the route by the layered hexagonal structure, taken by single columns. It has 17 high summits in PET-MAD, of which r²SCAN+rVV10 refined 1.", "barrier_meV_per_formula_unit": {"r²SCAN+rVV10": 49.7, "r²SCAN": 47.2, "PBEsol": 47.3, "LDA": 49.5, "HSE06": 45.9}, "r²SCAN+rVV10": {"barrier_eV_per_cell": 2.39, "barrier_over_the_lowest_uniform_one": 0.21, "columns_at_the_top": {"under a fifth of the way": 8, "on their way": 1, "over four fifths of the way": 15}}, "top": {"r²SCAN+rVV10": {"a_A": 3.352, "c_A": 5.108, "c_over_a": 1.524, "mean_u": 0.5324, "least_and_most_buckling_of_a_column_A": [-0.69, 0.7], "volume_per_cation_site_A3": 24.84, "by_element": {"Al": {"coordination": 3.9, "bond_A": 1.907, "bader_charge_e": 2.49}, "Y": {"coordination": 4.1, "bond_A": 2.23, "bader_charge_e": 1.97}, "Sc": {"coordination": 3.9, "bond_A": 2.09, "bader_charge_e": 1.88}, "N": {"coordination": 3.5, "bond_A": 1.964, "bader_charge_e": -2.25}}, "mean_stress_in_the_plane_GPa": -0.9}, "gap_eV": {"r²SCAN+rVV10": 3.06, "HSE06": 3.79}}}, "changes": {"from": "Al0.75Sc0.25N with Y on 16.7% of the cation sites, stress-free", "the barrier to uniform reversal by the layered hexagonal structure, in meV per formula unit": {"r²SCAN+rVV10": 119.3, "r²SCAN": 119.8, "PBEsol": 111.9, "LDA": 112.3, "HSE06": 119.8, "methods_agree_on_the_sign": "yes"}, "the barrier on the lowest free path found, in meV per formula unit": {"r²SCAN+rVV10": 3.3, "r²SCAN": 2.2, "PBEsol": 5.2, "LDA": 6.8, "HSE06": 2.7, "methods_agree_on_the_sign": "yes"}, "the polarisation that reverses by the layered hexagonal structure, in μC/cm²": {"r²SCAN+rVV10": -0.3, "r²SCAN": -0.3, "PBEsol": -0.4, "LDA": -0.5, "methods_agree_on_the_sign": "too close to tell"}}, "r²SCAN+rVV10_structure_at_the_top_by_the_layered_hexagonal_structure": {"cell_A": [[10.055, 0.0, 0.0], [0.0, 11.61, 0.0], [0.0, 0.0, 9.316]], "fractional_positions": {"Al": "0.9977 0.0029 0.9927; 0.1618 0.2498 0.9791; 0.0053 0.1612 0.2176; 0.1799 0.4098 0.2191; 0.9982 0.0017 0.4577; 0.9978 0.1509 0.7307; 0.0082 0.4983 0.9865; 0.1636 0.9256 0.2212; 0.0078 0.5041 0.4648; 0.1588 0.7581 0.4750; 0.9942 0.6805 0.7294; 0.1566 0.9217 0.7281; 0.3381 0.1670 0.2190; 0.5007 0.4068 0.2297; 0.5112 0.2495 0.4713; 0.3359 0.5015 0.9783; 0.4913 0.7535 0.9827; 0.4961 0.9233 0.2110; 0.4863 0.7468 0.4666; 0.4956 0.9223 0.7415; 0.8490 0.2411 0.9943; 0.6688 0.1684 0.2084; 0.8379 0.2465 0.4528; 0.6759 0.1592 0.7452; 0.8274 0.7578 0.9776; 0.8301 0.9271 0.2219; 0.6688 0.4887 0.4653; 0.8391 0.9263 0.7327", "Y": "0.1682 0.2444 0.4697; 0.1711 0.4221 0.7325; 0.9934 0.6709 0.2232; 0.6597 0.0134 0.4763; 0.8538 0.3985 0.7191; 0.6764 0.4958 0.9790; 0.8230 0.7536 0.4801; 0.6569 0.6708 0.7269", "Sc": "0.1553 0.7541 0.9696; 0.3231 0.0008 0.9786; 0.5009 0.2487 0.9787; 0.3320 0.9894 0.4721; 0.3348 0.1612 0.7288; 0.5068 0.4054 0.7135; 0.3262 0.6688 0.2206; 0.3422 0.5063 0.4669; 0.3227 0.6794 0.7226; 0.6706 0.9968 0.9795; 0.8461 0.4064 0.2268; 0.6505 0.6696 0.2240", "N": "0.9990 0.0003 0.2209; 0.1729 0.2460 0.2184; 0.9848 0.1568 0.4565; 0.1644 0.4279 0.4695; 0.9998 0.9978 0.7304; 0.1488 0.2351 0.7319; 0.0070 0.1622 0.9942; 0.1737 0.4175 0.9827; 0.0231 0.4877 0.2207; 0.1684 0.7704 0.2174; 0.0115 0.6631 0.4773; 0.1492 0.9158 0.4688; 0.0038 0.5280 0.7314; 0.1467 0.7655 0.7314; 0.9777 0.6602 0.9771; 0.1506 0.9242 0.9812; 0.3304 0.0055 0.2232; 0.5011 0.2453 0.2161; 0.3628 0.1621 0.4774; 0.5114 0.4056 0.4709; 0.3264 0.9875 0.7277; 0.5179 0.2322 0.7337; 0.3208 0.1735 0.9717; 0.4853 0.4176 0.9734; 0.3415 0.4875 0.2300; 0.4879 0.7661 0.2135; 0.3202 0.6832 0.4713; 0.4958 0.8986 0.4712; 0.3530 0.5113 0.7168; 0.4848 0.7701 0.7371; 0.3345 0.6618 0.9773; 0.4945 0.9121 0.9822; 0.6613 0.0054 0.2192; 0.8392 0.2334 0.2206; 0.6738 0.1945 0.4642; 0.8457 0.4157 0.4637; 0.6654 0.9970 0.7374; 0.8388 0.2151 0.7281; 0.6853 0.1721 0.9887; 0.8655 0.3985 0.9809; 0.6622 0.4868 0.2271; 0.8119 0.7702 0.2245; 0.6324 0.6487 0.4658; 0.8441 0.9305 0.4703; 0.6743 0.4884 0.7184; 0.8425 0.7688 0.7335; 0.6605 0.6855 0.9803; 0.8461 0.9159 0.9852"}}, "run_times": ["one route's r²SCAN+rVV10 relaxations and elastic bands in our DFT code, with starts and steps from PET-MAD (96 atoms): 829 s on 8 vCPUs (AMD EPYC).", "a search for paths with PET-MAD, and its r²SCAN+rVV10 saddles in our DFT code, 2 runs (96 atoms): 2,184 to 4,740 s each on 16 vCPUs (AMD EPYC).", "r²SCAN+rVV10 single points in our DFT code, with a search for lower electronic states and Bader charges (96 atoms): 924 s on 8 vCPUs (Intel Xeon).", "the phases, bands and saddle relaxed again in r²SCAN, in our DFT code, with steps from PET-MAD (96 atoms): 1,391 s on 8 vCPUs (Intel Xeon).", "r²SCAN single points in our DFT code, with a search for lower electronic states (96 atoms): 501 s on 8 vCPUs (Intel Xeon).", "the phases, bands and saddle relaxed again in PBEsol, in our DFT code, with steps from PET-MAD (96 atoms): 886 s on 8 vCPUs (Intel Xeon).", "PBEsol single points in our DFT code, with a search for lower electronic states (96 atoms): 114 s on 8 vCPUs (Intel Xeon).", "the phases, bands and saddle relaxed again in LDA, in our DFT code, with steps from PET-MAD (96 atoms): 1,162 s on 8 vCPUs (Intel Xeon).", "LDA single points in our DFT code, with a search for lower electronic states (96 atoms): 143 s on 8 vCPUs (Intel Xeon).", "HSE06 single points in our DFT code, with a search for lower electronic states (96 atoms): 932 s on 16 vCPUs (AMD EPYC).", "r²SCAN+rVV10 single points in our DFT code, with a search for lower electronic states and Berry phases (96 atoms): 426 s on 8 vCPUs (AMD EPYC).", "r²SCAN single points in our DFT code, with a search for lower electronic states and Berry phases (96 atoms): 844 s on 8 vCPUs (Intel Xeon).", "PBEsol single points in our DFT code, with a search for lower electronic states and Berry phases (96 atoms): 271 s on 8 vCPUs (Intel Xeon).", "LDA single points in our DFT code, with a search for lower electronic states and Berry phases (96 atoms): 237 s on 8 vCPUs (Intel Xeon)."]}